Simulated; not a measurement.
{"fragment": "NH3", "formula": "H3N", "face": "tetragonal MoSi₂(110)", "about": "Part of a network of reactions for the thermal atomic layer deposition of MoSi2 on itself. The slab was cut from the crystal at rev-vdW-DF2's lattice (a = 3.215, c = 7.867 Å), and is 6.8 Å thick, with its lowest 50% of atoms held and Mo and Si outermost. In rev-vdW-DF2 its surface energy is 8% above that of the lowest face that was tried, (112), at chemical potentials midway between those of the film's equilibria with its two neighbouring solids. In rev-vdW-DF2's tests of this slab with Cl, CO and an adatom, a finer k-mesh than the energies' moved an energy of adsorption by up to 0.005 eV (0.2%), a wider cell (where the site was the same) by 0.007 eV (0.3%), and more held layers by 0.04 eV (2.1%), where the percentages are of those energies' mean size. The film is taken to be this form of the crystal, though it may grow in another, or be amorphous.", "method": "Plane-wave PAW DFT. rev-vdW-DF2 made the structures and vibrations, from starts that learned potentials proposed, and r²SCAN+rVV10, optB88-vdW and RPBE are single points on those structures. optB88-vdW is close kin to rev-vdW-DF2, so their agreement shows little, and RPBE has no dispersion, so it binds large fragments too weakly. A star marks what is adsorbed. Each fragment is alone in its cell on a clean face, where a film that grows is crowded and rough. Energies are electronic, with no zero-point energy unless they say so. The slab is Mo28Si56, with its lowest 42 atoms held, in a cell of 1.25 nm² by 22.5 Å, with a dipole correction. Its k-mesh is 2×2 shifted for structures and 3×3 for energies, which are extrapolated from a Gaussian smearing of 0.2 eV. Each energy had a search for lower electronic states. rev-vdW-DF2's also tested for a magnet, and the other methods have spin only where it found one. Free molecules and solids were relaxed in rev-vdW-DF2 too, in cells and meshes of their own, and each method has one cutoff for them and the slab. Atoms count as bonded within 1.22 times the sum of their covalent radii plus 0.1 Å, and hollows of different stacking aren't told apart. Wavenumbers are with the slab held still, so by the reduced mass the stretch of a bond to one of its atoms is too low, by up to about half where that atom is much the lighter.", "search": "The learned potential PET-MAD relaxed 32 starts, which were made by docking it at random sites. It then tried 16 changes to the lowest. Another learned potential relaxed 96 more starts. DFT relaxed 2 of the proposed structures.", "known_errors": ["Against 9 binding energies of H, O and small molecules on Ru, Rh and Ir, derived from measurements, the mean absolute error was 0.33 eV (29% of the mean size) in rev-vdW-DF2, 0.49 (43%) in r²SCAN+rVV10, 0.33 (29%) in optB88-vdW and 0.29 (25%) in RPBE. In rev-vdW-DF2, all of them were too strong. RPBE's error is mostly that of NH₃ and two alkanes, which it binds too weakly or not at all. In rev-vdW-DF2, 7 differences between them of over 0.2 eV (0.61 on average) were 25% off, and 100% had the right sign. So rev-vdW-DF2 missed our pass mark (0.2 eV and 25%, with differences under 50% off and 85% right in sign). Trends between faces are barely tested. No measured case had a halogen, a precursor or a large ligand, or was on Mo or a compound.", "A random 75 early fragments were searched again, about three times as hard and from another seed. In rev-vdW-DF2 that found a state over 0.1 eV lower (3% of a mean formation energy) in 6 of them, by at most 0.8 eV. The larger ones among them had had about 50 to 65 starts on PET-MAD, where later ones have 112."], "adsorption_energy_eV": {"reaction": "NH3(g) → NH3*", "rev-vdW-DF2": -1.2, "r²SCAN+rVV10": -1.26, "optB88-vdW": -1.19, "RPBE": -0.71, "range": "0.55 eV, 50% of their mean size (0.07 eV without RPBE)", "signs": "agree"}, "desorption": {"about": "Whole, by detailed balance with an ideal gas, assuming that every collision sticks with no barrier, on 15 sites a nm². It may react sooner. The adsorbate's atoms vibrate harmonically on a rigid slab, with imaginary modes and those under 50 cm⁻¹ raised to that, which understates the entropy of what is loosely bound.", "°C": [200, 300, 400], "rev-vdW-DF2_zero_point_change_on_adsorbing_eV": 0.11, "free_energy_of_adsorption_at_10_Pa_eV": {"rev-vdW-DF2": [-0.06, 0.15, 0.37], "r²SCAN+rVV10": [-0.12, 0.1, 0.31], "optB88-vdW": [-0.05, 0.17, 0.38], "RPBE": [0.43, 0.64, 0.86]}, "log10_rate_constant_per_s": {"rev-vdW-DF2": [3.6, 5.6, 7.0], "r²SCAN+rVV10": [3.0, 5.1, 6.6], "optB88-vdW": [3.8, 5.7, 7.1], "RPBE": [8.8, 9.9, 10.7], "range": [5.8, 4.8, 4.1], "range_without_RPBE": [0.8, 0.6, 0.5]}}, "in_rev-vdW-DF2": {"bonded": "N to 1 Mo", "bonds_to_the_slab_Å": {"N1–Mo(s)": [2.33]}, "own_bonds_Å": {"N1–H2": 1.02, "N1–H3": 1.02, "N1–H4": 1.02}, "bader_charge_e": 0.08, "bader_charges_e": {"N1": -1.04, "H2": 0.38, "H3": 0.38, "H4": 0.38}, "work_function_eV": {"clean": 4.45, "with_it": 3.81}, "d_band_centre_of_the_bonded_atoms_when_clean_eV": -0.11, "largest_move_of_a_slab_atom_Å": 0.06, "wavenumbers_cm-1": "70 118 124 320 567 571 1166 1593 1596 3333 3440 3443", "poses_and_their_eV_above_it_on_the_structures_mesh": [["N to 1 Mo", 0.0], ["N to 1 Si", 0.73]], "structure_Å": "N1 0.00 0.00 2.28; H2 0.78 -0.55 2.65; H3 -0.86 -0.40 2.66; H4 0.09 0.95 2.64; Mo(s) -0.01 0.00 -0.04"}, "run_times": ["a search for a fragment's poses with the learned potential PET-MAD (88 atoms): 115 s on 16 vCPUs (AMD EPYC).", "relaxations with a learned potential, and not DFT (88 atoms): 9 s on one shared H100.", "rev-vdW-DF2 relaxation of a slab, 3 runs (84 to 88 atoms): 23 to 72 s each on 16 vCPUs (AMD EPYC).", "rev-vdW-DF2 single point on a slab, with a search for lower electronic states, 3 runs (84 to 88 atoms): 35 to 421 s each on 16 vCPUs (AMD EPYC, Intel Xeon).", "r²SCAN+rVV10 single point on a slab, with a search for lower electronic states, 2 runs (84 to 88 atoms): 141 to 251 s each on 16 vCPUs (Intel Xeon).", "optB88-vdW single point on a slab, with a search for lower electronic states, 2 runs (84 to 88 atoms): 63 to 65 s each on 16 vCPUs (Intel Xeon).", "RPBE single point on a slab, with a search for lower electronic states, 2 runs (84 to 88 atoms): 101 to 149 s each on 16 vCPUs (Intel Xeon).", "rev-vdW-DF2 force constants of an adsorbate by finite differences in the DFT code (88 atoms): 357 s on 16 vCPUs (AMD EPYC)."]}